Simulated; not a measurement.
{"series": "H replaced by F, on Si₀.₅Ge₀.₅(100)-(2×1), with one H on each dimer atom", "what_changes": "the coverage", "about": "These values are gathered from the members' own records, and the series may have further members that aren't given here. A pair of members is compared in the methods that have both. The methods disagree on it if two put it in opposite orders, each by more than any stated margin, and it's otherwise too close to tell if one is within that margin. Signs are counted likewise. A percentage is null where the mean size is within the margin. Agreement between methods doesn't show that they're right.", "quantities": [{"quantity": "the mean energy of H(surface) + HF(g) → F(surface) + H₂(g), in eV", "methods_and_checks": ["r²SCAN+rVV10, on the lowest structures that a search on learned potentials and DFT's relaxations found. A mean or a change counts from the starting surface. RPBE, rev-vdW-DF2 and HSE06 are single points on the r²SCAN+rVV10 structures and lattice, and of those only rev-vdW-DF2 has dispersion. The cell keeps the untreated lattice, so a modified layer can be strained. Energies have no zero-point, thermal or spin–orbit terms, and none is a barrier. Against measurements, r²SCAN+rVV10 overbound atoms on metals by a mean 12% of their bonds (28% for halogens), where RPBE erred by 5%, and its shifts of levels were off by 38%. Both missed our marks. No binding energy was checked on a semiconductor."], "members": [{"member": "0.8 per nm², or 1/8 for each (1×1) cell of the unreconstructed face", "note": "The added atoms lie on the surface, and break none of its back bonds.", "r²SCAN+rVV10": -1.05, "RPBE": -0.89, "rev-vdW-DF2": -1.02, "HSE06": -0.86}, {"member": "1.6 per nm², or 1/4 for each (1×1) cell of the unreconstructed face", "note": "The added atoms lie on the surface, and break none of its back bonds.", "r²SCAN+rVV10": -1.04, "RPBE": -0.86, "rev-vdW-DF2": -1.0, "HSE06": -0.85}, {"member": "3.3 per nm², or 1/2 for each (1×1) cell of the unreconstructed face", "note": "The added atoms lie on the surface, and break none of its back bonds.", "r²SCAN+rVV10": -1.03, "RPBE": -0.86, "rev-vdW-DF2": -0.99, "HSE06": -0.84}, {"member": "4.9 per nm², or 3/4 for each (1×1) cell of the unreconstructed face", "note": "Back bonds broken in the cell, besides those of the atoms that were exchanged: 12. Added atoms that lie beneath a neighbour: 0. Atoms other than H, N, O, S and halogens that lie over 1.2 Å from the starting places that they best match: 2 Ge (up to 5.2 Å) and 3 Si (up to 4.8 Å; 1 lifted by over 1.5 Å, and at most 2.1). New bonds among the surface's own atoms: 4 Ge–Ge, 3 Si–Si and 3 Ge–Si.", "r²SCAN+rVV10": -0.88, "RPBE": -0.81, "rev-vdW-DF2": -0.93, "HSE06": -0.67}, {"member": "6.5 per nm², or 1 for each (1×1) cell of the unreconstructed face", "note": "Back bonds broken in the cell, besides those of the atoms that were exchanged: 12. Added atoms that lie beneath a neighbour: 0. Atoms other than H, N, O, S and halogens that lie over 1.2 Å from the starting places that they best match: 2 Ge (up to 5.2 Å) and 3 Si (up to 4.8 Å; 1 lifted by over 1.5 Å, and at most 2.1). New bonds among the surface's own atoms: 4 Ge–Ge, 3 Si–Si and 3 Ge–Si.", "r²SCAN+rVV10": -0.91, "RPBE": -0.81, "rev-vdW-DF2": -0.94, "HSE06": -0.7}], "agreement": {"margin": 0.03, "all methods": {"on_each_member's_sign": {"agree": 5, "disagree": 0}, "on_each_pair's_order": {"agree": 6, "disagree": 0, "too_close_to_tell": 4}}, "RPBE against r²SCAN+rVV10": {"on_each_member's_sign": {"agree": 5, "disagree": 0}, "on_each_pair's_order": {"agree": 6, "disagree": 0, "too_close_to_tell": 4}, "mean_difference": 0.136, "mean_absolute_difference_as_percent_of_the_mean_size": 13.8, "mean_absolute_difference_in_changes_between_members_as_percent_of_their_mean_size": 61.7}, "rev-vdW-DF2 against r²SCAN+rVV10": {"on_each_member's_sign": {"agree": 5, "disagree": 0}, "on_each_pair's_order": {"agree": 6, "disagree": 0, "too_close_to_tell": 4}, "mean_difference": 0.006, "mean_absolute_difference_as_percent_of_the_mean_size": 3.9, "mean_absolute_difference_in_changes_between_members_as_percent_of_their_mean_size": 53.2}, "HSE06 against r²SCAN+rVV10": {"on_each_member's_sign": {"agree": 5, "disagree": 0}, "on_each_pair's_order": {"agree": 6, "disagree": 0, "too_close_to_tell": 4}, "mean_difference": 0.198, "mean_absolute_difference_as_percent_of_the_mean_size": 20.2, "mean_absolute_difference_in_changes_between_members_as_percent_of_their_mean_size": 12.8}}}, {"quantity": "the rise of the vacuum level over the slab's inside, in eV", "methods_and_checks": [{"for": ["0.8 per nm², or 1/8 for each (1×1) cell of the unreconstructed face", "1.6 per nm², or 1/4 for each (1×1) cell of the unreconstructed face", "3.3 per nm², or 1/2 for each (1×1) cell of the unreconstructed face"], "about": "r²SCAN+rVV10, on the lowest structures that a search on learned potentials and DFT's relaxations found. A mean or a change counts from the starting surface. RPBE, rev-vdW-DF2 and HSE06 are single points on the r²SCAN+rVV10 structures and lattice, and of those only rev-vdW-DF2 has dispersion. The cell keeps the untreated lattice, so a modified layer can be strained. Energies have no zero-point, thermal or spin–orbit terms, and none is a barrier. Against measurements, r²SCAN+rVV10 overbound atoms on metals by a mean 12% of their bonds (28% for halogens), where RPBE erred by 5%, and its shifts of levels were off by 38%. Both missed our marks. No binding energy was checked on a semiconductor."}, {"for": ["4.9 per nm², or 3/4 for each (1×1) cell of the unreconstructed face", "6.5 per nm², or 1 for each (1×1) cell of the unreconstructed face"], "about": "r²SCAN+rVV10, on the lowest structures that a search on learned potentials and DFT's relaxations found. A mean or a change counts from the starting surface. RPBE, rev-vdW-DF2 and HSE06 are single points on the r²SCAN+rVV10 structures and lattice, and of those only rev-vdW-DF2 has dispersion. The cell keeps the untreated lattice, so a modified layer can be strained. Energies have no zero-point, thermal or spin–orbit terms, and none is a barrier. Against measurements, r²SCAN+rVV10 overbound atoms on metals by a mean 12% of their bonds (28% for halogens), where RPBE erred by 5%, and its shifts of levels were off by 38%. Both missed our marks. No binding energy was checked on a semiconductor. A rebuilt layer's shift of levels depends on the structure that its search ended in, which all the methods share. In 76 such layers a second search moved it by a mean 22% (0.24 eV) in r²SCAN+rVV10, and by up to 2 eV, with a change of sign. It moved 78 plain overlayers' shifts by a mean 4%, and seven of those by 0.05 to 0.5 eV."}], "members": [{"member": "0.8 per nm², or 1/8 for each (1×1) cell of the unreconstructed face", "r²SCAN+rVV10": 0.18, "RPBE": 0.16, "rev-vdW-DF2": 0.17, "HSE06": 0.19}, {"member": "1.6 per nm², or 1/4 for each (1×1) cell of the unreconstructed face", "r²SCAN+rVV10": 0.35, "RPBE": 0.32, "rev-vdW-DF2": 0.33, "HSE06": 0.38}, {"member": "3.3 per nm², or 1/2 for each (1×1) cell of the unreconstructed face", "r²SCAN+rVV10": 0.7, "RPBE": 0.66, "rev-vdW-DF2": 0.67, "HSE06": 0.76}, {"member": "4.9 per nm², or 3/4 for each (1×1) cell of the unreconstructed face", "r²SCAN+rVV10": 0.9, "RPBE": 0.81, "rev-vdW-DF2": 0.85, "HSE06": 0.93}, {"member": "6.5 per nm², or 1 for each (1×1) cell of the unreconstructed face", "r²SCAN+rVV10": 1.21, "RPBE": 1.1, "rev-vdW-DF2": 1.14, "HSE06": 1.27}], "agreement": {"margin": 0.03, "all methods": {"on_each_member's_sign": {"agree": 5, "disagree": 0}, "on_each_pair's_order": {"agree": 10, "disagree": 0}}, "RPBE against r²SCAN+rVV10": {"on_each_member's_sign": {"agree": 5, "disagree": 0}, "on_each_pair's_order": {"agree": 10, "disagree": 0}, "mean_difference": -0.058, "mean_absolute_difference_as_percent_of_the_mean_size": 8.7, "mean_absolute_difference_in_changes_between_members_as_percent_of_their_mean_size": 9.2}, "rev-vdW-DF2 against r²SCAN+rVV10": {"on_each_member's_sign": {"agree": 5, "disagree": 0}, "on_each_pair's_order": {"agree": 10, "disagree": 0}, "mean_difference": -0.036, "mean_absolute_difference_as_percent_of_the_mean_size": 5.4, "mean_absolute_difference_in_changes_between_members_as_percent_of_their_mean_size": 5.7}, "HSE06 against r²SCAN+rVV10": {"on_each_member's_sign": {"agree": 5, "disagree": 0}, "on_each_pair's_order": {"agree": 10, "disagree": 0}, "mean_difference": 0.038, "mean_absolute_difference_as_percent_of_the_mean_size": 5.7, "mean_absolute_difference_in_changes_between_members_as_percent_of_their_mean_size": 5.0}}}, {"quantity": "the energy to take off SiF(g), in eV", "methods_and_checks": ["r²SCAN+rVV10. Each value is one local removal from the lowest structure that a search found, with ligands from within 5 Å. What stays behind was only relaxed, so a value is an upper bound, and can jump by several eV between members with the atom that was within reach and how well its hole heals. All the methods share those structures, so their agreement doesn't make such a jump a trend in etching. None has been checked against a measurement. RPBE, rev-vdW-DF2 and HSE06 are single points on the r²SCAN+rVV10 structures and lattice, and of those only rev-vdW-DF2 has dispersion. The cell keeps the untreated lattice, so a modified layer can be strained. Energies have no zero-point, thermal or spin–orbit terms, and none is a barrier."], "members": [{"member": "0.8 per nm², or 1/8 for each (1×1) cell of the unreconstructed face", "note": "Bonds cut: 3 Ge–Si. It had 1 of its 1 ligand already. With the rest in its lowest known form it would be 5.55 eV in r²SCAN+rVV10.", "r²SCAN+rVV10": 5.71, "RPBE": 4.57, "rev-vdW-DF2": 5.05, "HSE06": 5.53}, {"member": "1.6 per nm², or 1/4 for each (1×1) cell of the unreconstructed face", "note": "Bonds cut: 3 Ge–Si. It had 1 of its 1 ligand already.", "r²SCAN+rVV10": 5.71, "RPBE": 4.53, "rev-vdW-DF2": 5.03, "HSE06": 5.52}, {"member": "3.3 per nm², or 1/2 for each (1×1) cell of the unreconstructed face", "note": "Bonds cut: 3 Ge–Si. It had 1 of its 1 ligand already.", "r²SCAN+rVV10": 5.71, "RPBE": 4.54, "rev-vdW-DF2": 5.04, "HSE06": 5.52}], "agreement": {"margin": 0.03, "all methods": {"on_each_member's_sign": {"agree": 3, "disagree": 0}, "on_each_pair's_order": {"agree": 0, "disagree": 0, "too_close_to_tell": 3}}, "RPBE against r²SCAN+rVV10": {"on_each_member's_sign": {"agree": 3, "disagree": 0}, "on_each_pair's_order": {"agree": 0, "disagree": 0, "too_close_to_tell": 3}, "mean_difference": -1.16, "mean_absolute_difference_as_percent_of_the_mean_size": 20.4, "mean_absolute_difference_in_changes_between_members_as_percent_of_their_mean_size": null}, "rev-vdW-DF2 against r²SCAN+rVV10": {"on_each_member's_sign": {"agree": 3, "disagree": 0}, "on_each_pair's_order": {"agree": 0, "disagree": 0, "too_close_to_tell": 3}, "mean_difference": -0.67, "mean_absolute_difference_as_percent_of_the_mean_size": 11.7, "mean_absolute_difference_in_changes_between_members_as_percent_of_their_mean_size": null}, "HSE06 against r²SCAN+rVV10": {"on_each_member's_sign": {"agree": 3, "disagree": 0}, "on_each_pair's_order": {"agree": 0, "disagree": 0, "too_close_to_tell": 3}, "mean_difference": -0.187, "mean_absolute_difference_as_percent_of_the_mean_size": 3.3, "mean_absolute_difference_in_changes_between_members_as_percent_of_their_mean_size": null}}}, {"quantity": "the mean energy of H(surface) + HF(g) → F(surface) + H₂(g), with the RPA, in eV", "methods_and_checks": ["r²SCAN+rVV10, as for the other mean energy. The RPA is exact exchange and the random-phase approximation's correlation on PBEsol's orbitals, in the DFT code, as single points without spin on the r²SCAN+rVV10 structures, and rSE adds renormalised single excitations. The slabs have one shifted k-point, or 2×2 where that needed a large correction, and 10 Å or more of vacuum, and the response a cutoff of 200 eV, with the DFT code's own corrections for the mesh and that cutoff. A 2×2 mesh moved three such energies by at most 2%, and six with large corrections by 1 to 22% (about 0.02 eV at most). 400 eV moved three on Si(100) by about 1%. These values haven't been checked against measurements."], "members": [{"member": "0.8 per nm², or 1/8 for each (1×1) cell of the unreconstructed face", "r²SCAN+rVV10": -1.05, "RPA": -0.98, "RPA+rSE": -1.16}, {"member": "1.6 per nm², or 1/4 for each (1×1) cell of the unreconstructed face", "r²SCAN+rVV10": -1.04, "RPA": -0.97, "RPA+rSE": -1.16}, {"member": "3.3 per nm², or 1/2 for each (1×1) cell of the unreconstructed face", "r²SCAN+rVV10": -1.03, "RPA": -0.96, "RPA+rSE": -1.15}, {"member": "4.9 per nm², or 3/4 for each (1×1) cell of the unreconstructed face", "r²SCAN+rVV10": -0.88, "RPA": -0.83, "RPA+rSE": -0.95}, {"member": "6.5 per nm², or 1 for each (1×1) cell of the unreconstructed face", "r²SCAN+rVV10": -0.91, "RPA": -0.85, "RPA+rSE": -0.99}], "agreement": {"margin": 0.03, "all methods": {"on_each_member's_sign": {"agree": 5, "disagree": 0}, "on_each_pair's_order": {"agree": 6, "disagree": 0, "too_close_to_tell": 4}}, "RPA against r²SCAN+rVV10": {"on_each_member's_sign": {"agree": 5, "disagree": 0}, "on_each_pair's_order": {"agree": 6, "disagree": 0, "too_close_to_tell": 4}, "mean_difference": 0.064, "mean_absolute_difference_as_percent_of_the_mean_size": 6.5, "mean_absolute_difference_in_changes_between_members_as_percent_of_their_mean_size": 10.6}, "RPA+rSE against r²SCAN+rVV10": {"on_each_member's_sign": {"agree": 5, "disagree": 0}, "on_each_pair's_order": {"agree": 6, "disagree": 0, "too_close_to_tell": 4}, "mean_difference": -0.1, "mean_absolute_difference_as_percent_of_the_mean_size": 10.2, "mean_absolute_difference_in_changes_between_members_as_percent_of_their_mean_size": 29.8}}}, {"quantity": "the energy to take off GeF₄(g), in eV", "methods_and_checks": ["r²SCAN+rVV10. Each value is one local removal from the lowest structure that a search found, with ligands from within 5 Å. What stays behind was only relaxed, so a value is an upper bound, and can jump by several eV between members with the atom that was within reach and how well its hole heals. All the methods share those structures, so their agreement doesn't make such a jump a trend in etching. None has been checked against a measurement. RPBE, rev-vdW-DF2 and HSE06 are single points on the r²SCAN+rVV10 structures and lattice, and of those only rev-vdW-DF2 has dispersion. The cell keeps the untreated lattice, so a modified layer can be strained. Energies have no zero-point, thermal or spin–orbit terms, and none is a barrier."], "members": [{"member": "3.3 per nm², or 1/2 for each (1×1) cell of the unreconstructed face", "note": "Bonds cut: 2 Ge–Ge, 1 Ge–Si, 1 Ge–H and 4 Si–F. It had none of its 4 ligands, and took 4 from other atoms. With the rest in its lowest known form it would be 7.41 eV in r²SCAN+rVV10.", "r²SCAN+rVV10": 9.24, "RPBE": 8.04, "rev-vdW-DF2": 8.73, "HSE06": 9.02}, {"member": "4.9 per nm², or 3/4 for each (1×1) cell of the unreconstructed face", "note": "Bonds cut: 3 Ge–Ge and 4 Si–F. It had none of its 4 ligands, and took 4 from other atoms. With the rest in its lowest known form it would be 6.40 eV in r²SCAN+rVV10.", "r²SCAN+rVV10": 8.85, "RPBE": 7.39, "rev-vdW-DF2": 8.16, "HSE06": 8.48}, {"member": "6.5 per nm², or 1 for each (1×1) cell of the unreconstructed face", "note": "Bonds cut: 1 Ge–Ge, 3 Ge–Si and 4 Si–F. It had none of its 4 ligands, and took 4 from other atoms.", "r²SCAN+rVV10": 6.19, "RPBE": 5.21, "rev-vdW-DF2": 5.85, "HSE06": 5.86}], "agreement": {"margin": 0.03, "all methods": {"on_each_member's_sign": {"agree": 3, "disagree": 0}, "on_each_pair's_order": {"agree": 3, "disagree": 0}}, "RPBE against r²SCAN+rVV10": {"on_each_member's_sign": {"agree": 3, "disagree": 0}, "on_each_pair's_order": {"agree": 3, "disagree": 0}, "mean_difference": -1.21, "mean_absolute_difference_as_percent_of_the_mean_size": 15.0, "mean_absolute_difference_in_changes_between_members_as_percent_of_their_mean_size": 15.7}, "rev-vdW-DF2 against r²SCAN+rVV10": {"on_each_member's_sign": {"agree": 3, "disagree": 0}, "on_each_pair's_order": {"agree": 3, "disagree": 0}, "mean_difference": -0.513, "mean_absolute_difference_as_percent_of_the_mean_size": 6.3, "mean_absolute_difference_in_changes_between_members_as_percent_of_their_mean_size": 11.5}, "HSE06 against r²SCAN+rVV10": {"on_each_member's_sign": {"agree": 3, "disagree": 0}, "on_each_pair's_order": {"agree": 3, "disagree": 0}, "mean_difference": -0.307, "mean_absolute_difference_as_percent_of_the_mean_size": 3.8, "mean_absolute_difference_in_changes_between_members_as_percent_of_their_mean_size": 4.9}}}, {"quantity": "the energy to take off SiF₃(g), in eV", "methods_and_checks": ["r²SCAN+rVV10. Each value is one local removal from the lowest structure that a search found, with ligands from within 5 Å. What stays behind was only relaxed, so a value is an upper bound, and can jump by several eV between members with the atom that was within reach and how well its hole heals. All the methods share those structures, so their agreement doesn't make such a jump a trend in etching. None has been checked against a measurement. RPBE, rev-vdW-DF2 and HSE06 are single points on the r²SCAN+rVV10 structures and lattice, and of those only rev-vdW-DF2 has dispersion. The cell keeps the untreated lattice, so a modified layer can be strained. Energies have no zero-point, thermal or spin–orbit terms, and none is a barrier."], "members": [{"member": "4.9 per nm², or 3/4 for each (1×1) cell of the unreconstructed face", "note": "Bonds cut: 1 Ge–Si. It had 3 of its 3 ligands already.", "r²SCAN+rVV10": 3.01, "RPBE": 2.52, "rev-vdW-DF2": 2.9, "HSE06": 2.88}, {"member": "6.5 per nm², or 1 for each (1×1) cell of the unreconstructed face", "note": "Bonds cut: 1 Ge–Si. It had 3 of its 3 ligands already.", "r²SCAN+rVV10": 2.98, "RPBE": 2.45, "rev-vdW-DF2": 2.85, "HSE06": 2.83}], "agreement": {"margin": 0.03, "all methods": {"on_each_member's_sign": {"agree": 2, "disagree": 0}, "on_each_pair's_order": {"agree": 0, "disagree": 0, "too_close_to_tell": 1}}, "RPBE against r²SCAN+rVV10": {"on_each_member's_sign": {"agree": 2, "disagree": 0}, "on_each_pair's_order": {"agree": 0, "disagree": 0, "too_close_to_tell": 1}, "mean_difference": -0.51, "mean_absolute_difference_as_percent_of_the_mean_size": 17.0, "mean_absolute_difference_in_changes_between_members_as_percent_of_their_mean_size": null}, "rev-vdW-DF2 against r²SCAN+rVV10": {"on_each_member's_sign": {"agree": 2, "disagree": 0}, "on_each_pair's_order": {"agree": 0, "disagree": 0, "too_close_to_tell": 1}, "mean_difference": -0.12, "mean_absolute_difference_as_percent_of_the_mean_size": 4.0, "mean_absolute_difference_in_changes_between_members_as_percent_of_their_mean_size": null}, "HSE06 against r²SCAN+rVV10": {"on_each_member's_sign": {"agree": 2, "disagree": 0}, "on_each_pair's_order": {"agree": 0, "disagree": 0, "too_close_to_tell": 1}, "mean_difference": -0.14, "mean_absolute_difference_as_percent_of_the_mean_size": 4.7, "mean_absolute_difference_in_changes_between_members_as_percent_of_their_mean_size": null}}}, {"quantity": "the energy to take off SiF₄(g), in eV", "methods_and_checks": ["r²SCAN+rVV10. Each value is one local removal from the lowest structure that a search found, with ligands from within 5 Å. What stays behind was only relaxed, so a value is an upper bound, and can jump by several eV between members with the atom that was within reach and how well its hole heals. All the methods share those structures, so their agreement doesn't make such a jump a trend in etching. None has been checked against a measurement. RPBE, rev-vdW-DF2 and HSE06 are single points on the r²SCAN+rVV10 structures and lattice, and of those only rev-vdW-DF2 has dispersion. The cell keeps the untreated lattice, so a modified layer can be strained. Energies have no zero-point, thermal or spin–orbit terms, and none is a barrier."], "members": [{"member": "4.9 per nm², or 3/4 for each (1×1) cell of the unreconstructed face", "note": "Bonds cut: 2 Ge–Si, 1 Si–Si, 1 Si–H and 4 Si–F. It had none of its 4 ligands, and took 4 from other atoms. With the rest in its lowest known form it would be 2.36 eV in r²SCAN+rVV10.", "r²SCAN+rVV10": 2.98, "RPBE": 2.4, "rev-vdW-DF2": 2.77, "HSE06": 2.72}, {"member": "6.5 per nm², or 1 for each (1×1) cell of the unreconstructed face", "note": "Bonds cut: 1 Ge–Si and 1 Si–F. It had 3 of its 4 ligands, and took 1 from other atoms.", "r²SCAN+rVV10": 1.7, "RPBE": 1.31, "rev-vdW-DF2": 1.68, "HSE06": 1.55}], "agreement": {"margin": 0.03, "all methods": {"on_each_member's_sign": {"agree": 2, "disagree": 0}, "on_each_pair's_order": {"agree": 1, "disagree": 0}}, "RPBE against r²SCAN+rVV10": {"on_each_member's_sign": {"agree": 2, "disagree": 0}, "on_each_pair's_order": {"agree": 1, "disagree": 0}, "mean_difference": -0.485, "mean_absolute_difference_as_percent_of_the_mean_size": 20.7, "mean_absolute_difference_in_changes_between_members_as_percent_of_their_mean_size": 14.8}, "rev-vdW-DF2 against r²SCAN+rVV10": {"on_each_member's_sign": {"agree": 2, "disagree": 0}, "on_each_pair's_order": {"agree": 1, "disagree": 0}, "mean_difference": -0.115, "mean_absolute_difference_as_percent_of_the_mean_size": 4.9, "mean_absolute_difference_in_changes_between_members_as_percent_of_their_mean_size": 14.8}, "HSE06 against r²SCAN+rVV10": {"on_each_member's_sign": {"agree": 2, "disagree": 0}, "on_each_pair's_order": {"agree": 1, "disagree": 0}, "mean_difference": -0.205, "mean_absolute_difference_as_percent_of_the_mean_size": 8.8, "mean_absolute_difference_in_changes_between_members_as_percent_of_their_mean_size": 8.6}}}]}